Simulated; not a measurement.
{"formula": "LaGa3(BO3)4", "space_group": "R32", "property": "Raman spectrum", "method": {"name": "harmonic modes at Γ, from force constants, Born charges and Raman tensors by perturbation theory in r²SCAN, with Placzek's formula for a powder's areas at 532 nm and 300 K, off resonance", "program": "The DFT code, with our own scripts for the modes, their symmetries and their areas", "known_error": "In our tests on 40 insulators, half of 110 measured Raman lines were met within 1.4%, and nine in ten within 7%; the line of largest area was the one that is measured strongest in 8 of 10 crystals (whose spectra we took from memory), and no efficiency was set against a measured one."}, "notes": ["Strongest means of largest area. Widths aren't calculated, and a narrow line may stand taller.", "Only a few kinds of bond are examined in naming a mode's motion, so it may also stretch others.", "Stability away from Γ wasn't calculated.", "The remaining notes are on the crystal's structure and ground state.", "The gap in r²SCAN is typically 20 to 30% too narrow, by our tests."], "caution": "Some of these results are doubtful; see the notes after them.", "structure": {"cell": {"a": 9.532, "c": 7.557}, "sites": [["La", "3a", 0, 0, 0], ["Ga", "9d", 0.553, 0, 0], ["B", "3b", 0, 0, 0.5], ["B", "9e", 0.4433, 0, 0.5], ["O", "9e", 0.5891, 0, 0.5], ["O", "9e", 0.8544, 0, 0.5], ["O", "18f", 0.0289, 0.2179, 0.1903]], "relaxed_in": "r²SCAN", "starting_structure": "a calculated one from the Alexandria database"}, "values": {"lines_allowed_by_symmetry": 26, "strongest_line_cm-1": 374, "strongest_line_percent_of_area": 13, "strongest_line_efficiency_1e-9_per_cm_per_sr": 6.9, "total_efficiency_1e-9_per_cm_per_sr": 51, "lines": [{"frequency_cm-1": 88, "symmetry": "E", "area_percent_of_strongest": 7, "kinetic_energy_and_motion": "La 56%, O 21%, Ga 21%"}, {"frequency_cm-1": 159, "symmetry": "E", "area_percent_of_strongest": 72, "kinetic_energy_and_motion": "Ga 55%, O 36%"}, {"frequency_cm-1": 180, "symmetry": "A1", "area_percent_of_strongest": 6, "kinetic_energy_and_motion": "Ga 66%, O 26%"}, {"frequency_cm-1": 197, "symmetry": "E", "area_percent_of_strongest": 24, "kinetic_energy_and_motion": "O 63%, Ga 29%"}, {"frequency_cm-1": 230, "symmetry": "E", "area_percent_of_strongest": 13, "kinetic_energy_and_motion": "Ga 55%, O 35%"}, {"frequency_cm-1": 254, "symmetry": "E", "area_percent_of_strongest": 35, "kinetic_energy_and_motion": "O 68%, Ga 27%"}, {"frequency_cm-1": 274, "symmetry": "E", "area_percent_of_strongest": 31, "kinetic_energy_and_motion": "O 72%, Ga 25%"}, {"frequency_cm-1": 287, "symmetry": "A1", "area_percent_of_strongest": 2, "kinetic_energy_and_motion": "O 75%, Ga 24%"}, {"frequency_cm-1": 329, "symmetry": "E", "area_percent_of_strongest": 58, "kinetic_energy_and_motion": "O 78%"}, {"frequency_cm-1": 374, "symmetry": "E", "area_percent_of_strongest": 100, "kinetic_energy_and_motion": "O 85%"}, {"frequency_cm-1": 389, "symmetry": "E", "area_percent_of_strongest": 15, "kinetic_energy_and_motion": "O 80%; stretches Ga–O"}, {"frequency_cm-1": 403, "symmetry": "E", "area_percent_of_strongest": 74, "kinetic_energy_and_motion": "O 69%, B 18%; stretches Ga–O"}, {"frequency_cm-1": 459, "symmetry": "E", "area_percent_of_strongest": 38, "kinetic_energy_and_motion": "O 80%; stretches Ga–O"}, {"frequency_cm-1": 485, "symmetry": "A1", "area_percent_of_strongest": 2, "kinetic_energy_and_motion": "O 78%; stretches Ga–O"}, {"frequency_cm-1": 591, "symmetry": "E", "area_percent_of_strongest": 35, "kinetic_energy_and_motion": "O 91%; bends BO₃ groups"}, {"frequency_cm-1": 639, "symmetry": "E", "area_percent_of_strongest": "<1", "kinetic_energy_and_motion": "O 87%; bends BO₃ groups"}, {"frequency_cm-1": 652, "symmetry": "A1", "area_percent_of_strongest": 14, "kinetic_energy_and_motion": "O 95%; bends BO₃ groups"}, {"frequency_cm-1": 674, "symmetry": "E", "area_percent_of_strongest": 2, "kinetic_energy_and_motion": "O 80%, B 20%; bends BO₃ groups"}, {"frequency_cm-1": 743, "symmetry": "E", "area_percent_of_strongest": 63, "kinetic_energy_and_motion": "B 60%, O 39%; bends BO₃ groups"}, {"frequency_cm-1": 940, "symmetry": "A1", "area_percent_of_strongest": "<1", "kinetic_energy_and_motion": "O 99%; stretches B–O symmetrically"}, {"frequency_cm-1": 973, "symmetry": "E", "area_percent_of_strongest": 3, "kinetic_energy_and_motion": "O 97%; stretches B–O symmetrically"}, {"frequency_cm-1": 1004, "symmetry": "A1", "area_percent_of_strongest": 36, "kinetic_energy_and_motion": "O 100%; stretches B–O symmetrically"}, {"frequency_cm-1": 1204, "symmetry": "E", "area_percent_of_strongest": 12, "kinetic_energy_and_motion": "B 74%, O 26%; stretches B–O antisymmetrically"}, {"frequency_cm-1": 1235, "symmetry": "E", "area_percent_of_strongest": 40, "kinetic_energy_and_motion": "B 69%, O 31%; stretches B–O antisymmetrically"}, {"frequency_cm-1": 1243, "symmetry": "A1", "area_percent_of_strongest": 7, "kinetic_energy_and_motion": "B 72%, O 27%; stretches B–O antisymmetrically"}, {"frequency_cm-1": 1345, "symmetry": "E", "area_percent_of_strongest": 51, "kinetic_energy_and_motion": "B 73%, O 27%; stretches B–O antisymmetrically"}], "optical_modes_by_where_symmetry_allows_them": {"Raman": "7A1", "infrared": "12A2", "Raman and infrared": "19E"}, "mean_electronic_permittivity": 3.4}, "ground_state": {"method": "r²SCAN", "program": "dft", "energy_above_hull_meV_per_atom": 12, "magnetic_order": "none"}, "notes_on_the_results": {"notes": ["The line at 403 cm⁻¹ is 74% as strong as the strongest, so the calculation's error could make them change places.", "For the three strongest lines, the sites with at least 15% of the kinetic energy are: O3 (34%), O1 (27%) and O2 (24%) in the E line at 374 cm⁻¹; O3 (34%), O1 (33%) and B2 (18%) in the E line at 403 cm⁻¹; Ga (55%) and O3 (23%) in the E line at 159 cm⁻¹. An element's sites are numbered in the structure's order.", "The lowest frequency is too near zero to tell whether the crystal would distort, since for such a vibration a real one under 20 cm⁻¹ can't be told from an imaginary one.", "The polar mode at 17 cm⁻¹ is so soft that a small error in the forces would move it far.", "Polar modes are given at their transverse frequencies, with only the Raman area that is scattered within about 15 cm⁻¹ of those. Their longitudinal and oblique waves scatter at other frequencies, up to 1446 cm⁻¹, and are left out of the lines, the total and the shares."]}, "run_times": {"this_property": ["r²SCAN DFPT Γ-point phonons, permittivity and Born charges with their ground state (20 atoms, 54 k-points, further k-points of its own for the field's response): 39 s on 16 vCPUs (AMD EPYC).", "r²SCAN DFPT Raman tensors and χ⁽²⁾ with their ground state (20 atoms, 3×3×3 k-mesh, further k-points of its own for the field's response): 33 s on 16 vCPUs (AMD EPYC).", "Together these used 19 vCPU-minutes."]}}